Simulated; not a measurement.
{"formula": "CaCl2", "space_group": "Pnnm", "property": "relaxed structure and ground state", "method": {"name": "SCAN", "program": "VASP 6.6.1", "in_general": "The crystal is relaxed with density functional theory in VASP, a plane-wave PAW code, using SCAN, a meta-GGA functional, with spin. DFT starts from a learned potential's guess (PET-MAD or PET-OMat) where that lies near the starting structure, and from the starting structure too where the guess goes far. A few collinear magnetic orders are tried wherever a moment survives, and the relaxation keeps the starting symmetry unless such an order lowers it. All this is at 0 K, for perfectly ordered crystals, without zero-point energy, spin–orbit coupling, a Hubbard U or long-range dispersion forces. VASP gives the energies, forces and stresses, and our own optimiser moves the atoms and the cell, with the stress corrected for the finite cutoff."}, "values": {"volume_Å3_per_atom": 27.81, "density_g_per_cm3": 2.21, "formation_energy_eV_per_atom": -2.751, "band_gap_eV": 6.04, "least_direct_gap_eV": 6.04, "magnetic_order": "none"}, "structure": {"cell": {"a": 6.227, "b": 6.474, "c": 4.139}, "sites": [["Ca", "2a", 0, 0, 0], ["Cl", "4g", 0.2711, 0.3334, 0]], "relaxed_in": "SCAN", "starting_structure": "a measured one from the Crystallography Open Database", "before_relaxation": {"space_group": "Pnnm", "cell": {"a": 6.24, "b": 6.43, "c": 4.2}, "sites": [["Ca", "2a", 0, 0, 0], ["Cl", "4g", 0.275, 0.325, 0]]}}, "measured": ["Measured at an unlisted temperature: a = 6.240 Å, b = 6.430 Å and c = 4.200 Å (Zeitschrift für Kristallographie 90, 374, 1935; COD 1011280). Cells that old were often given in kX units, and so may be 0.2% too short. The relaxed volume is 1.0% smaller. In the measured cell, the relaxed fractional coordinates put every atom within 0.06 Å of its measured place."], "notes_on_the_results": {"notes": ["Relaxed CaCl₂: space group Pnnm, 6 atoms in the primitive cell, 27.81 Å³ per atom, 2.21 g/cm³", "Neighbours: Ca has 6 Cl (4 at 2.73 and 2 at 2.74 Å) [CaCl₆ octahedron, angles 82 to 98°]. Cl has 3 Ca (2 at 2.73 and 1 at 2.74 Å).", "Formation energy: −2.751 eV per atom, from fcc Ca (space group Fm-3m) and Cl₂ molecules.", "Magnetism: no moments survive from a start with parallel spins.", "Band gap (SCAN): 6.04 eV, direct, at Γ."]}, "run_times": {"this_calculation": ["VASP, SCAN single point, 2 runs (6 atoms): 38 s (24 k-points, spin-polarised, light settings) and 45 s (128 k-points) on 4 vCPUs (AMD EPYC).", "The learned potential PET-OMat, finite-difference Hessian to precondition DFT's relaxation (6 atoms): 10 s on 4 vCPUs (AMD EPYC).", "VASP, SCAN relaxation (6 atoms, 24 k-points, 5 steps): 2.2 min on 4 vCPUs (AMD EPYC).", "VASP, SCAN single point with band energies (6 atoms, 54 k-points, bands at 91 k-points): 2.4 min on 4 vCPUs (AMD EPYC).", "Together these used 24 vCPU-minutes."]}}